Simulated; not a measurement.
{"guest": "F", "face": "γ-TiAl(110)", "about": "F on the face and between the atoms under it. That bears on whether it gathers at the face of a growing film of TiAl, or is buried in it. The face was cut from the crystal with a = 2.81, c = 4.06 Å, with Al outermost. Its indices are those of the usual four-atom cell, whose a is √2 times that one. In r²SCAN+rVV10 a thinner clean slab has a lower magnetic state, which isn't used.", "coverage": "3 F atoms in the cell, or 4.4 on each nm². One goes under the face while the others stay on their sites.", "method": "Plane-wave PAW DFT in VASP 6.6.1, with its usual datasets at 450 eV. rev-vdW-DF2 made the structures, from the proposals of the learned potential PET-MAD. RPBE, BEEF-vdW and r²SCAN+rVV10 are single points on those, with all lengths scaled to each one's own lattice. The face is an ideal one, in a small cell with no other defect, and energies are electronic unless they say otherwise. The slab is Al30Ti24, 11.2 Å thick with its lowest 18 atoms held, in a cell of 0.68 nm² by 24.7 Å. Its k-mesh is 3×3 for structures and 4×4 shifted for energies, which are extrapolated from a Gaussian smearing of 0.2 eV, and have a dipole correction. The slab's runs have no spin, and each state was tested for a magnet from one start in rev-vdW-DF2. Against rev-vdW-DF2's, lengths are +1.2% in RPBE, +0.4% in BEEF-vdW, +0.0% in r²SCAN+rVV10. A depth is measured from the surface that a ball of radius 4 Å traces as it rolls over the film's nuclei. An atom is on the face where that is negative, shallow down to 2.15 Å, and deep from there to 5 Å.", "search": "PET-MAD relaxed 64 layers on the lone atom's sites, and DFT 3 of them. The layer is the lowest whose atoms all stay apart and on the face. It was then lowered by 1 move of a single atom to a better site on the face. The atom that goes under is PET-MAD's most weakly bound, among those whose removal moves no other by over 0.9 Å, if there are any. PET-MAD relaxed 480 starts of that atom, on the face and under it, and found 83 minima that leave the other atoms on their sites. DFT relaxed the lowest few of each zone, and also started in up to three shallow holes where PET-MAD has no minimum. A zone's state is the lowest that ended there. Any structure in which whole planes of the film had slid was set aside, even if lower, since these values are for the unfaulted film. PET-MAD then tried 96 bands between near minima, and 48 pushes of the atom. A top is the highest saddle that DFT converged on the lowest route that was found between two states, and was followed down on both sides. A route may begin at any site on the face whose depth is less than −0.8 Å, since moves along the face are taken to be easier. A lower state or route may exist, and a hop this near the face needn't have the bulk's barrier. Last, as a test, each buried state with a film atom over 0.6 Å off its clean site was shaken at random, by about 0.08 Å an atom, and relaxed again. One such shake can miss an unstable state.", "known_errors": ["Our check against measurements, mostly quoted ones, had only lone atoms in pure metals, with no halogen and only two on a lattice site. It added the interstitials' zero-point energies. For the deepest H's energy against the enthalpy of solution in the bulk, in 14 cases (H), rev-vdW-DF2 was off by a mean 0.11 eV (24% of their mean size), and by 21% in the changes between them, which met our mark. The first figure is 42% in RPBE, 52% in BEEF-vdW and 23% in r²SCAN+rVV10. For the face's state against the deepest, beside the enthalpy of segregation, in 15 cases (C, S, Si and H), rev-vdW-DF2 was off by a mean 0.29 eV (23% of their mean size), and by 56% in the changes between them, which missed our mark. The first figure is 25% in RPBE, 25% in BEEF-vdW and 30% in r²SCAN+rVV10. Those on a lattice site were off by 0.70 eV (50%) and 0.75 eV (79%), against measurements that we had marked beforehand as weak.", "For the barriers against measured ones, most of which are of diffusion in the bulk and were set beside the inner hop's, in 15 cases (C, H, N and O), rev-vdW-DF2 was off by a mean 0.24 eV (18% of their mean size), and by 34% in the changes between them, which missed our mark. The first figure is 17% in RPBE, 19% in BEEF-vdW and 19% in r²SCAN+rVV10.", "In random samples, the differences between a case's states and tops moved by a mean 0.01 eV (1% of their mean size) and at most 0.10 eV, in 174 cases, with two more k-points each way in rev-vdW-DF2. Lone atoms' formation energies then moved by a mean 0.01 eV (1% of their mean size) and at most 0.14 eV, in 171 cases. The Bader charges' grid wasn't tested.", "Our DFT code, a second code with its own datasets, differed on the energies between states and tops by a mean 0.02 eV (1% of their mean size) and at most 0.14 eV, in 122 cases, and in r²SCAN+rVV10 by a mean 0.02 eV (1% of their mean size) and at most 0.15 eV, in 122 cases. It didn't repeat the formation energies.", "On lattice sites, a larger slab moved those differences in rev-vdW-DF2 by a mean 0.11 eV (13% of their mean size) and at most 0.53 eV, in 18 cases, and the formation energies by a mean 0.09 eV (5% of their mean size) and at most 0.59 eV, in 20 cases.", "Between the atoms, a larger slab moved those differences in rev-vdW-DF2 by a mean 0.08 eV (4% of their mean size) and at most 0.37 eV, in 9 cases, and the formation energies by a mean 0.05 eV (4% of their mean size) and at most 0.20 eV, in 9 cases.", "With three times the starts, on the same potential, 1 of 119 states and 1 of 15 tops were new or over 0.05 eV lower."], "states": {"on the face": {"mean_formation_energy_eV": {"from": "HF less ½ H2, in the gas", "rev-vdW-DF2": -1.71, "RPBE": -1.36, "BEEF-vdW": -1.66, "r²SCAN+rVV10": -1.8, "range": "0.44 eV, 27% of their mean size", "signs": "agree"}, "in_rev-vdW-DF2": {"depth_Å": -1.47, "height_over_the_clean_face's_outermost_atoms_Å": 1.46, "nearest_neighbours_Å": {"Al": [1.84, 1.95]}, "nearest_other_guest_Å": 2.54, "bader_charge_e": -0.95, "largest_move_of_a_film_atom_Å": 0.65, "strain_energy_of_the_film_without_its_guests_on_the_structures_mesh_eV": 0.75, "wavenumbers_cm-1": "173 261 376", "it_and_its_neighbours_Å": "F 0.00 0.00 1.46; Al -0.68 1.37 0.44; Al 0.65 -1.22 0.08; F -0.94 2.85 1.50; F 1.08 1.93 0.22"}}, "shallow": {"energy_over_that_on_the_face_eV": {"rev-vdW-DF2": 2.39, "RPBE": 2.62, "BEEF-vdW": 2.6, "r²SCAN+rVV10": 2.46, "range": "0.23 eV, 9% of their mean size", "signs": "agree"}, "in_rev-vdW-DF2": {"depth_Å": 1.77, "height_over_the_clean_face's_outermost_atoms_Å": -2.48, "nearest_neighbours_Å": {"Al": [1.82], "Ti": [2.16, 2.17, 2.27]}, "nearest_other_guest_Å": 2.64, "bader_charge_e": -0.98, "largest_move_of_a_film_atom_Å": 0.64, "strain_energy_of_the_film_without_its_guests_on_the_structures_mesh_eV": 1.67, "wavenumbers_cm-1": "254 275 435", "it_and_its_neighbours_Å": "F 0.00 0.00 -2.48; Al -1.72 -0.56 -2.73; Ti 1.32 -1.05 -1.13; Ti 0.28 1.72 -1.17; Ti 1.10 -1.10 -4.13; F -2.11 0.91 1.39; F -0.10 0.05 0.16"}}, "deep": {"energy_over_that_on_the_face_eV": {"rev-vdW-DF2": 2.51, "RPBE": 2.78, "BEEF-vdW": 2.76, "r²SCAN+rVV10": 2.63, "range": "0.27 eV, 10% of their mean size", "signs": "agree"}, "in_rev-vdW-DF2": {"depth_Å": 2.3, "height_over_the_clean_face's_outermost_atoms_Å": -2.77, "nearest_neighbours_Å": {"Al": [1.87], "Ti": [2.14, 2.16, 2.17, 2.19]}, "nearest_other_guest_Å": 5.09, "bader_charge_e": -0.99, "largest_move_of_a_film_atom_Å": 0.63, "strain_energy_of_the_film_without_its_guests_on_the_structures_mesh_eV": 1.59, "wavenumbers_cm-1": "318 355 384", "it_and_its_neighbours_Å": "F 0.00 0.00 -2.77; Al 1.77 0.60 -2.62; Ti -1.10 1.16 -4.20; Ti -0.06 -1.58 -1.29; Ti -0.13 -1.61 -4.21; Ti -1.01 1.14 -1.19; F 2.38 -3.56 1.53; F 1.76 3.58 0.41"}}}, "barriers": {"rates": "By transition-state theory for one atom, at kT/h over the highest in free energy of the top and the two states, with no tunnelling or count of equivalent paths. Only that atom vibrates, harmonically and as in rev-vdW-DF2, with modes under 50 cm⁻¹ raised to that. At a top it has the two modes across its own motion.", "°C": [200, 300, 400], "from the face to the shallow state": {"route": "PET-MAD's route has 3 saddles, of which DFT tried the highest 1. DFT tried the tops of 2 routes.", "inward": {"barrier_eV": {"rev-vdW-DF2": 2.47, "RPBE": 2.62, "BEEF-vdW": 2.61, "r²SCAN+rVV10": 2.57, "range": "0.15 eV, 6% of their mean size"}, "rev-vdW-DF2_zero_point_change_to_the_top_eV": 0.0, "rev-vdW-DF2_prefactor_at_300_°C_per_s": "3.8e+12", "log10_rate_constant_per_s": {"rev-vdW-DF2": [-13.7, -9.1, -5.9], "RPBE": [-15.2, -10.2, -6.8], "BEEF-vdW": [-15.2, -10.3, -6.9], "r²SCAN+rVV10": [-14.8, -10.0, -6.6], "range": [1.5, 1.2, 1.0]}}, "outward": {"no_single_barrier_or_rate": "On PET-MAD the route passes a minimum 2.5 eV under this state, at a depth of -0.8 Å, from which it has to climb 1.1 eV. If it is that deep, it would hold the atom, and the top's height wouldn't give the time that this way takes.", "top_over_this_state_eV": {"rev-vdW-DF2": 0.07, "RPBE": -0.03, "BEEF-vdW": 0.01, "r²SCAN+rVV10": 0.11, "range": "0.14 eV, of values near zero"}}, "top_in_rev-vdW-DF2": {"depth_Å": 1.09, "height_over_the_clean_face's_outermost_atoms_Å": -1.72, "nearest_neighbours_Å": {"Al": [1.82], "Ti": [1.96, 2.19]}, "nearest_other_guest_Å": 2.36, "bader_charge_e": -0.96, "largest_move_of_a_film_atom_Å": 0.66, "strain_energy_of_the_film_without_its_guests_on_the_structures_mesh_eV": 1.69, "wavenumbers_cm-1": "236 518", "it_and_its_neighbours_Å": "F 0.00 0.00 -1.72; Al -1.37 0.18 -2.90; Ti 1.69 -0.52 -0.87; Ti 0.37 2.09 -1.17; F -2.09 1.46 1.46; F 0.10 0.62 0.55"}, "minima_on_its_two_sides_in_rev-vdW-DF2": {"outer": {"is": "with a further guest on another site", "depth_Å": -0.72, "eV_against_the_top_on_the_structures_mesh": -2.46}, "inner": {"is": "shallow", "depth_Å": 1.28, "eV_against_the_top_on_the_structures_mesh": -0.03}}}, "from the shallow state to the deep state": {"route": "PET-MAD's route has 8 saddles, of which DFT tried the highest 3. DFT tried the tops of 2 routes.", "inward": {"no_single_barrier_or_rate": "In rev-vdW-DF2 on the structures' mesh, the route passes a minimum 2.39 eV under this state, at a depth of -0.7 Å, from which it has to climb 2.92 eV. That minimum would hold the atom, and the top's height wouldn't give the time that this way takes.", "top_over_this_state_eV": {"rev-vdW-DF2": 0.54, "RPBE": 0.52, "BEEF-vdW": 0.55, "r²SCAN+rVV10": 0.71, "range": "0.19 eV, 33% of their mean size"}}, "outward": {"no_single_barrier_or_rate": "In rev-vdW-DF2 on the structures' mesh, the route passes a minimum 2.50 eV under this state, at a depth of -0.7 Å, from which it has to climb 2.46 eV. That minimum would hold the atom, and the top's height wouldn't give the time that this way takes.", "top_over_this_state_eV": {"rev-vdW-DF2": 0.42, "RPBE": 0.36, "BEEF-vdW": 0.39, "r²SCAN+rVV10": 0.55, "range": "0.19 eV, 44% of their mean size"}}, "top_in_rev-vdW-DF2": {"depth_Å": 1.52, "height_over_the_clean_face's_outermost_atoms_Å": -1.99, "nearest_neighbours_Å": {"Al": [1.83], "Ti": [2.0, 2.13]}, "nearest_other_guest_Å": 5.43, "bader_charge_e": -0.98, "largest_move_of_a_film_atom_Å": 0.69, "strain_energy_of_the_film_without_its_guests_on_the_structures_mesh_eV": 2.17, "wavenumbers_cm-1": "273 480", "it_and_its_neighbours_Å": "F 0.00 0.00 -1.99; Al -1.37 -0.93 -2.76; Ti 0.75 1.57 -0.99; Ti 1.55 -1.30 -1.32; F 1.26 4.80 1.67; F -2.46 -4.14 0.51"}, "minima_on_its_two_sides_in_rev-vdW-DF2": {"outer": {"is": "on the face", "depth_Å": -0.95, "eV_against_the_top_on_the_structures_mesh": -2.04}, "inner": {"is": "deep", "depth_Å": 2.24, "eV_against_the_top_on_the_structures_mesh": -0.42}}}}, "run_times": ["rev-vdW-DF2 single points on a crystal at several volumes in VASP (2 atoms): 267 s on 16 vCPUs (Intel Xeon).", "RPBE single points on a crystal at several volumes in VASP (2 atoms): 44 s on 16 vCPUs (AMD EPYC).", "BEEF-vdW single points on a crystal at several volumes in VASP (2 atoms): 256 s on 16 vCPUs (Intel Xeon).", "r²SCAN+rVV10 single points on a crystal at several volumes in VASP (2 atoms): 143 s on 16 vCPUs (AMD EPYC).", "a search with the learned potential PET-MAD, 11 runs (54 to 57 atoms): 16 to 8,295 s each on 16 vCPUs (AMD EPYC, Intel Xeon).", "rev-vdW-DF2 relaxation of a slab in VASP, with the learned potential PET-MAD choosing the steps, 25 runs (54 to 57 atoms): 562 to 5,210 s each on 16 vCPUs (AMD EPYC, Intel Xeon).", "rev-vdW-DF2 single point on a slab in VASP, with Bader's charges by critic2, 9 runs (54 to 57 atoms): 444 to 1,517 s each on 16 vCPUs (AMD EPYC, Intel Xeon).", "RPBE, BEEF-vdW and r²SCAN+rVV10 single points on a slab in VASP, 6 runs (54 to 57 atoms): 2,292 to 5,178 s each on 16 vCPUs (AMD EPYC, Intel Xeon).", "rev-vdW-DF2 test for spin in VASP (54 atoms): 1,442 s on 16 vCPUs (AMD EPYC).", "rev-vdW-DF2 test for spin, force constants of a guest, and single point without it in VASP, 5 runs (57 atoms): 2,079 to 6,877 s each on 16 vCPUs (AMD EPYC, Intel Xeon).", "rev-vdW-DF2 search for a saddle in VASP, with the learned potential PET-MAD choosing the steps, 6 runs (57 atoms): 1,349 to 2,013 s each on 16 vCPUs (AMD EPYC, Intel Xeon).", "rev-vdW-DF2 relaxations from a saddle's two sides in VASP, with the learned potential PET-MAD choosing the steps, 2 runs (57 atoms): 2,871 to 3,605 s each on 16 vCPUs (AMD EPYC).", "rev-vdW-DF2 band between two minima in VASP, with the learned potential PET-MAD choosing the steps (57 atoms): 10,101 s on 32 vCPUs (AMD EPYC).", "rev-vdW-DF2 relaxation of a molecule, and its single points in four functionals, in VASP, 2 runs (2 atoms): 132 to 278 s each on 16 vCPUs (AMD EPYC, Intel Xeon)."]}